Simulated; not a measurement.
{"film": "amorphous In–Zn oxide (In:Zn = 1:2)", "defect": "one H in an oxygen vacancy", "series": "Single H atoms in oxygen vacancies in amorphous In–Zn oxide (In:Zn = 1:2), from site to site", "method": "Plane-wave PAW DFT in our DFT code, at the one k-point (¼, ¼, ¼) and at the film's own fixed lattice. r²SCAN found the structures, with the middle of a smooth cutoff at 330 eV in the searches and then at 540 eV. HSE06, DD-PBE0 and HISS are single points at those structures, at 510 eV. DD-PBE0 has 1/ε∞ = 0.249 of exact exchange, by the film's calculated ε∞, and HISS is a double range-separated hybrid. An even number of electrons was relaxed without spin, and then tested for a lower magnetic state in r²SCAN, but in the hybrids only at saddles with a narrow gap. \"HSE06, relaxed\" is no single point, but has each structure converged again in HSE06. At each charge DFT relaxed starting structures about the site, and for a full shell that stayed there a learned potential proposed more. The lowest form at the site was taken, which needn't be the lowest in the cell. Where hops were searched, it then settled, step by step, into any lower minimum that it reaches with its electrons kept, either over less than 0.2 eV or, if that minimum is no hop away, by a way no higher than its lowest hop. Values are for the settled form unless they say otherwise. Only forms with the H on metal were searched, and a hydroxyl beside trapped electrons may lie lower. Further electrons count as the defect's if a metal within 4.2 Å of the H has a good share of them, so their trap may be a new bond beside it. Some starts at −1 moved metals or an O by 1 to 3 Å to make room for one, and how fast such a form arises is unknown. The learned potential followed up only the first round of those starts, and only where that gave a new or lower form. A formation energy has the Fermi level at the conduction edge, counts O from ½O₂ and H from ½H₂ at rest, and has Kumagai and Oba's correction for a charge's images. A level (q/q′) is the Fermi level at which those charges tie. Levels are counted from the same method's conduction edge in the perfect cell, with its atoms at rest, so a negative one is in the gap and a positive one in the band. That edge is at Γ, from a 2×2×2 mesh. Electrons that spread over more than a quarter of the atoms are the band's, and give no value. Atoms' shares and charges, lengths and harmonic wavenumbers are r²SCAN's. A free energy adds the ideal gas and three modes for each atom that comes or goes, and no other change in the film's vibrations or edges. To see whether the glass itself had relaxed, each full shell's form was undone, with any missing O put back in the best of up to 25 holes. A form one hop away wasn't, and may include such a gain. It's the end of one of the lowest few hops, and others may end lower. In, Ga and Zn count as bonded to O within 2.65, 2.35 and 2.5 Å, and to H within 2.45, 2.2 and 2.25. A bond to O is broken or made if it passes that by 0.15 Å on both sides. Coordinates are in Å from the O, the vacant site, the H or the middle of two H.", "film's_making": "The film is modelled by 7 cubic, periodic and stoichiometric cells of 156 atoms, with no surface and no hydrogen of their own. A learned potential cooled each from a melt, at 10 K/ps from 1,900 to 700 K, at no pressure. 1 more of this film's cells was dropped for beginning to crystallise. r²SCAN relaxed the cells to zero pressure, though a cube keeps a shear stress of about 1 GPa, and aged them: it put a vacancy (neutral, and +2) or a proton at each O, or a hydride beside each metal atom, relaxed, undid that and relaxed again, and kept any form that was over 0.04 eV lower with no O–O or metal–metal bond. A wider search can still find lower ones. A sputtered or ALD film isn't made so, and its structure may differ.", "known_errors": "At 34 sites r²SCAN's search was repeated with twice the effort and another seed. Of their 60 forms, 49 kept their energy within 0.05 eV. Seven came out lower, by up to 0.4 eV (about 30% of r²SCAN's gap), and four higher, by up to 0.75. Forms in five compositions were relaxed again in cells eight times as large, in r²SCAN at the lower cutoff and with no new search. Some bare vacancies then gave their electrons to the band, and fell by 0.4 to 1.5 eV (30% of r²SCAN's gap or more), so the small cell can hold forms that a film wouldn't. They were all three neutral ones whose filled level lay within 0.3 eV of the conduction edge, three of 13 from there to 0.7, and seven of nine at +1 within 0.6, but none of 13 deeper forms. With electrons kept at the defect, 39 levels moved by 0.05 eV (root mean square; 4% of that gap), and 81 formation energies by 0.06, but 20 others, in which more than five atoms move over 0.5 Å, by 0.18 (15%). At the same structures, 16 r²SCAN levels differed in VASP by 0.04 eV, and 40 formation energies by 0.07 (root mean squares; 3 and 5% of the gap). From each method's conduction edge, 29 levels lay on average 0.57 eV higher in r²SCAN than in the RPA with G₀W₀'s edge, and 0.40 higher in HSE06 (19 and 14% of G₀W₀'s gap). DD-PBE0's and HISS's differed from the RPA's by 2 and 5% of it (root mean squares), though their gaps are 17% wider. Those tests were made before starts that rearrange the film were added at −1. With about twice the starts, that form's energy then stayed within 0.05 eV at 11 of 16 sites, fell at two, by up to 0.7 eV (about half of r²SCAN's gap), and rose at three, by up to 0.5. In cells eight times as large, 20 forms with two electrons trapped beside one H were relaxed again too. Five of the nine whose filled level lay over r²SCAN's conduction edge or within 0.3 eV of it gave them to the band, but none of 11 deeper ones. With their electrons kept, their levels moved by 0.05 eV (root mean square; 3% of r²SCAN's gap). ", "lab_check": "We found no measured thermodynamic level or formation energy of this defect in an amorphous film, so those and their trends with composition are unchecked. In crystalline ZnO, r²SCAN makes H on an O site a shallow donor, as is observed. Five of hydrogen's harmonic wavenumbers in crystalline ZnO and In₂O₃ were 5.3% from measured ones in r²SCAN (root mean square, with the stretches' anharmonicity taken out), which just misses our bar of 5%. This defect's two were 8% low and 5% high. HSE06's gap of amorphous InGaZnO₄ is 21% under measured ones, and DD-PBE0's and HISS's are 8 to 9% over.", "cell": {"atoms": "In24 Zn48 O84", "side_Å": 12.46, "film's_density_g/cm³": 6.17}, "site": "cell 1, site 154 (In2Zn2), an O that was chosen at random, apart from its cell's others", "that_O_in_the_perfect_film": {"its_metals_(and_how_many_O_each_has)": "Zn at 2.02 Å (4 O), Zn at 2.04 Å (4 O), In at 2.09 Å (5 O), In at 2.16 Å (6 O)", "Bader_charge_e": -1.29, "electron's_potential_energy_over_the_mean_at_O_eV": -0.03, "atoms_within_3.5_Å_xyz": "O 0.00 0.00 0.00; Zn 1.59 -1.10 -0.57; Zn -0.84 -1.72 0.69; In -1.02 1.06 -1.48; In 1.25 1.25 1.24; O 1.02 -2.28 0.89; O -2.69 1.00 -0.16; O 2.94 -0.08 0.38; O 0.65 0.24 3.03; O 1.65 2.57 -0.65; O 0.53 0.92 -2.95; O -0.14 2.85 1.43; O -1.80 -0.54 -2.73; O 1.72 -1.56 -2.42; O -2.58 -2.20 0.10; O -1.18 -1.84 2.71"}, "cell's_gap_eV": {"r²SCAN": 0.96, "HSE06": 2.05, "DD-PBE0": 2.73, "HISS": 2.94, "HSE06, relaxed": 2.13}, "calculated_static_permittivity_in_the_correction": 14.1, "charges": [{"charge": "+1", "starting_structures": "24", "hydrogen_is": "H on metal", "hydrogen": [{"nearest_O_Å": 2.722, "its_metals": "Zn at 1.83 Å (3 O), In at 1.95 Å (4 O), In at 2.16 Å (5 O)", "Bader_charge_e": -0.49}], "from_the_chosen_site_Å": 0.3, "film's_change": {"furthest_move": "Zn by 0.94 Å", "move_over_0.5_Å": "1 Zn", "bonds_made": "1 Zn–O"}, "atoms_within_3.5_Å_xyz": "H 0.00 0.00 0.00; Zn 1.29 -1.25 -0.38; In -1.13 0.89 -1.32; In 1.15 1.14 1.43; O 0.73 -2.42 1.02; O 2.68 -0.26 0.56; O -2.74 0.75 0.04; O 1.49 2.41 -0.46; O 0.39 0.76 -2.78; O -0.34 2.66 1.58; O 0.45 0.08 3.14; O 1.53 -1.71 -2.22; Zn -1.15 -2.83 0.99; O -1.94 -0.71 -2.54; Zn -0.08 -1.09 -3.28", "H's_wavenumbers_cm⁻¹": [1279, 832, 747], "formation_energy_eV": {"r²SCAN": 2.62, "HSE06": 2.6, "DD-PBE0": 2.9, "HISS": 3.21, "HSE06, relaxed": 2.62}, "of_which_the_images'_correction_in_r²SCAN_eV": 0.11, "to_add_for_a_free_energy_eV": {"note": "Those two gases can't be in equilibrium together. In H₂, water sets a far lower potential for O, which wasn't calculated."}}, {"charge": "0", "starting_structures": "12, of which 8 gave electrons to the conduction band", "hydrogen_is": "H on metal", "hydrogen": [{"nearest_O_Å": 2.646, "its_metals": "Zn at 1.84 Å (3 O), In at 1.88 Å (4 O), In at 2.34 Å (5 O)", "Bader_charge_e": -0.49}], "trapped_electrons": {"of_the_highest_filled_level": "In with 4 O has 19% (and gains 0.39 e), Zn with 3 O has 11% (and gains 0.18 e)", "closest_of_those_metals": "In–Zn at 2.84 Å, against 3.11 in the perfect film"}, "from_the_chosen_site_Å": 0.27, "film's_change": {"furthest_move": "O by 1.23 Å", "move_over_0.5_Å": "2 O and 5 Zn", "bonds_broken": "5 Zn–O", "bonds_made": "5 Zn–O"}, "trapped_electrons'_Kohn–Sham_level_eV": {"r²SCAN": 0.09, "HSE06": -0.44, "DD-PBE0": -1.08, "HISS": -0.98, "HSE06, relaxed": -0.55}, "formation_energy_eV": {"r²SCAN": 4.49, "HSE06": 4.35, "DD-PBE0": 4.37, "HISS": 4.78, "HSE06, relaxed": 4.33}}, {"charge": "−1", "starting_structures": "115, of which 83 gave electrons to the conduction band, 2 went to another place or bonding and 5 trapped their charge elsewhere in the film", "hydrogen_is": "H on metal", "hydrogen": [{"nearest_O_Å": 2.638, "its_metals": "In at 1.88 Å (4 O), Zn at 1.92 Å (3 O), In at 2.25 Å (5 O)", "Bader_charge_e": -0.49}], "trapped_electrons": {"of_the_highest_filled_level": "In with 3 O has 19% (and gains 0.70 e), Zn with 3 O has 13% (and gains 0.31 e)", "closest_of_those_metals": "In–Zn at 2.61 Å, against 3.11 in the perfect film"}, "from_the_chosen_site_Å": 0.3, "film's_change": {"furthest_move": "O by 1.50 Å", "move_over_0.5_Å": "2 O, 4 Zn and 1 In", "bonds_broken": "1 In–O and 5 Zn–O", "bonds_made": "5 Zn–O"}, "atoms_within_3.5_Å_xyz": "H 0.00 0.00 0.00; In -1.13 0.85 -1.24; Zn 1.44 -1.24 -0.32; In 1.18 1.19 1.51; O 0.65 -2.35 1.01; O 1.52 2.26 -0.48; O 2.61 -0.25 0.91; O -2.75 0.84 0.12; O 0.26 0.58 -2.86; O -0.30 2.71 1.56; Zn 1.97 1.17 -2.16; O 2.57 -0.72 -1.79; Zn -1.21 -2.79 1.04; O -2.04 -0.68 -2.44; O 0.39 0.16 3.23", "H's_wavenumbers_cm⁻¹": [1379, 738, 702], "trapped_electrons'_Kohn–Sham_level_eV": {"r²SCAN": 0.16, "HSE06": -0.38, "DD-PBE0": -1.01, "HISS": -0.83, "HSE06, relaxed": -0.49}, "formation_energy_eV": {"r²SCAN": 4.84, "HSE06": 4.42, "DD-PBE0": 4.14, "HISS": 4.47, "HSE06, relaxed": 4.38}, "of_which_the_images'_correction_in_r²SCAN_eV": 0.07, "to_add_for_a_free_energy_eV": {"note": "Those two gases can't be in equilibrium together. In H₂, water sets a far lower potential for O, which wasn't calculated."}}], "level_(+1/−1)_from_the_conduction_edge_eV": {"r²SCAN": 1.11, "HSE06": 0.91, "DD-PBE0": 0.62, "HISS": 0.63, "HSE06, relaxed": 0.88}, "stable_charge_at_the_conduction_edge,_before_any_hop": {"r²SCAN": "+1", "HSE06": "+1", "DD-PBE0": "+1", "HISS": "+1", "HSE06, relaxed": "+1"}, "those_methods_agree_on_it": true, "formation_energy_of_this_site's_vacancy_with_no_H,_before_any_settling_elsewhere,_by_charge_eV": {"+2": {"r²SCAN": 2.53, "HSE06": 2.57, "DD-PBE0": 3.18, "HISS": 3.58, "HSE06, relaxed": 2.66}, "0": {"r²SCAN": 3.34, "HSE06": 3.1, "DD-PBE0": 3.12, "HISS": 3.54, "HSE06, relaxed": 3.1}}, "energy_of_filling_it_from_H₂,_for_each_H,_with_electrons_at_the_conduction_edge_eV": {"from charge 0 to +1": {"r²SCAN": -0.72, "HSE06": -0.51, "DD-PBE0": -0.22, "HISS": -0.33, "HSE06, relaxed": -0.48}, "from charge +2 to +1": {"r²SCAN": 0.09, "HSE06": 0.03, "DD-PBE0": -0.28, "HISS": -0.37, "HSE06, relaxed": -0.04}}, "notes": ["At charge 0, in r²SCAN, HSE06 and relaxed HSE06, the highest filled level lies over the conduction edge or within 0.6 eV of it, so in a larger cell the band may take its electrons.", "At charge −1, in r²SCAN, the highest filled level lies over the conduction edge or within 0.3 eV of it, so in a larger cell the band may take its electrons."], "note_on_the_runs": "A run of rough relaxations has up to four, with the time of all and the steps of the longest.", "run_times": ["rough r²SCAN relaxations of a search, in our DFT code, 12 runs (156 atoms): 33 to 258 s each on 8 vCPUs (AMD EPYC).", "relaxations with a learned potential, and not DFT, 2 runs (156 atoms): 4 to 5 s each on one shared H100.", "rough r²SCAN relaxations of a search, in our DFT code, 56 runs (156 atoms): 77 to 2,272 s each on 4 vCPUs (AMD EPYC, AMD EPYC 9755, Intel Xeon).", "r²SCAN relaxation and single point, in our DFT code, 5 runs (156 atoms): 138 to 693 s each on 8 vCPUs (AMD EPYC, AMD EPYC 9755).", "single points in HSE06, DD-PBE0, HISS, with the search for lower states, in our DFT code (156 atoms): 625 s on 16 vCPUs (AMD EPYC).", "HSE06 relaxation and single point, in our DFT code (156 atoms): 461 s on 16 vCPUs (AMD EPYC).", "single points in HSE06, DD-PBE0, HISS, with the search for lower states, in our DFT code, 2 runs (156 atoms): 34 to 81 s each on one H200.", "HSE06 relaxation and single point, in our DFT code, 2 runs (156 atoms): 18 to 23 s each on one H200.", "r²SCAN force constants by finite differences, in our DFT code, 3 runs (156 atoms): 125 to 249 s each on 8 vCPUs (AMD EPYC, AMD EPYC 9755).", "single points in HSE06, DD-PBE0, HISS, with the search for lower states, in our DFT code, 2 runs (156 atoms): 57 to 145 s each on one H100.", "HSE06 relaxation and single point, in our DFT code, 2 runs (156 atoms): 25 to 63 s each on one H100.", "the molecule O₂ in each method, in our DFT code (2 atoms): 65 s on one H200.", "the molecule H₂ in each method, in our DFT code (2 atoms): 80 s on one H200.", "rough r²SCAN relaxations of a search, in our DFT code (156 atoms): 11 s on one H200.", "r²SCAN relaxation and single point, in our DFT code (156 atoms): 20 s on one H200.", "single points in r²SCAN, HSE06, DD-PBE0, HISS, with the search for lower states, in our DFT code (156 atoms): 101 s on one H200.", "single points in HSE06, with the search for lower states, in our DFT code (156 atoms): 31 s on one H200."]}